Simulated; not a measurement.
{"material": "amorphous SiO₂/largely crystalline HfO₂ with an oxide layer of 75% Ac and 25% Gd", "family": "dipole layers between amorphous silica and largely crystalline hafnia", "design": {"dopant": "Gd", "codopant": "Ac", "share": 75}, "added_cations_1e14_per_cm2": {"Ac": 5.44, "Gd": 1.81}, "method": "Learned potentials made this structure. NEP89 quenched the two films, and PET-MAD relaxed them, and then, with every mass set to 25 u, melted the middle of the stack at 5000 K, held it at 3200 K for 4.5 ps, cooled it to 1400 K in 9 ps and then to 100 K, and relaxed it. r²SCAN in VASP at 420 eV (PAW, Γ point, dipole correction) then relaxed it for up to 12 steps, towards 0.12 eV/Å. Atoms tagged 0 stayed where the potentials put them, and those tagged 2 moved as one body. A threshold shift is the vacuum step of a blank, which is the same stack with a layer of HfO₂, less this stack's. The learned potential is poor for open 4f shells, so it melted Y in place of Gd, and only the DFT relaxation tells the two apart. There Gd is trivalent, with its 4f electrons held in the core, so their levels are left out of the gap. Our DFT code has no PAW file of Eu, Gd or Yb with 4f in the core, so VASP calculated these cells. The undoped ones are our DFT code's.", "check_against_measurements": "This method missed its check: for six elements, differences between mean shifts were 0.32 V off, where 0.25 was allowed and predicting no change gives 0.44. That supports a large change's direction, and not its size. The other quantities are unchecked. No measured shift was compared for Ac. Measured with Gd alone, in other stacks: about −0.35 V from a cap of unknown dose, though +0.11 V without the gate's silicon overlayer (Caraveo-Frescas et al., Applied Physics Letters, 2012).", "limits": "There is no silicon channel, gate metal or fixed charge, and the layer was put at the interface by hand. The potentials have no explicit long-range electrostatics. PET-MAD's energies favour large dipoles more than r²SCAN's do, so it probably exaggerates differences between layers. The slab's free faces can set its gap. The melt's height is fixed by an assumed volume for each oxide, which the added thickness mostly repeats.", "note": "This is one small glass. Its step scatters from glass to glass by 0.6 to 1.2 V, depending on the layer, so only the mean of many is a prediction. A state's shares are of its weight inside VASP's PAW spheres, and another division would give other shares.", "zero_of_the_shifts": "The blank only adds HfO₂ to HfO₂, which should shift nothing, yet its vacuum step lies 0.26 ± 0.05 V from that of the stack with no layer, for an unknown cause. So the zero of these shifts is unsure by about that much, and those from the blank were mostly more negative than the measured ones.", "threshold_shift_of_all_cells_V": {"mean": -0.62, "standard_error": 0.065, "cells": 128, "mean_from_the_stack_with_no_layer": -0.355}, "r2SCAN": {"vacuum_step_hafnia_less_silica_eV": 0.084, "slab_gap_eV": 3.492, "highest_filled_state_shares": {"Si": 0.0, "O": 0.91, "Hf": 0.02, "Gd": 0.04, "Ac": 0.03}, "lowest_empty_state_shares": {"Si": 0.0, "O": 0.18, "Hf": 0.82, "Gd": 0.0, "Ac": 0.0}, "threshold_shift_V": -1.245, "largest_force_left_eV_per_angstrom": 0.148, "dopants": {"Ac": {"effective_coordination_number": 5.86, "oxygen_bond_angstrom": 2.56, "share_of_its_oxygens_on_Si": 0.41, "share_of_its_oxygens_on_Hf": 0.56}, "Gd": {"effective_coordination_number": 5.39, "oxygen_bond_angstrom": 2.306, "share_of_its_oxygens_on_Si": 0.45, "share_of_its_oxygens_on_Hf": 0.36}}, "Si_O_Si_bridges": 42, "oxygens_on_one_Si": 12, "O_O_bonds": 0}, "structure_from_the_learned_potentials": {"cell_angstrom": [10.5, 10.5, 30.0], "elements": "Si Si O O Si O Si O Si Si O O O O O O Si O O Si O O Si O O O O O Si O O O O Si O O Si Si O O Si O Si Si O O Si Si O O O O O O Si O O O O O O O Si O O Si O Si Si O O Si O O O O O O Hf O Hf O O O Hf O O O O O O O Hf O O Hf O O O Hf O Hf Hf Hf Hf O Hf O Hf Hf O Hf O O O O O Hf O O Hf Hf O O Hf Hf O O O O O O O O O Hf Hf O O O Hf O Hf Hf O Gd Ac O O Gd O Ac O Ac O O O O Ac O O Ac Ac O", "tags": "01010000111000011101111001001111111001100001110001010110001110011110111022211112211121111122122211112122122121122121211221212111121112221121111211111111111111111111", "positions_angstrom": [[4.026, 0.804, 6.081], [2.305, 5.946, 14.311], [7.85, 9.579, 5.235], [7.823, 4.502, 15.259], [6.425, 9.243, 5.993], [7.815, 1.216, 8.449], [9.622, 6.257, 5.91], [5.628, 2.714, 8.728], [7.406, 7.226, 13.316], [2.75, 2.723, 10.562], [0.462, 5.753, 11.602], [0.784, 2.546, 5.39], [5.471, 4.987, 5.441], [0.204, 5.222, 5.21], [9.85, 6.064, 7.529], [7.851, 6.605, 9.811], [7.214, 2.54, 9.144], [2.15, 10.016, 9.66], [6.724, 6.075, 7.502], [7.179, 5.48, 8.894], [10.376, 4.302, 9.582], [3.574, 4.067, 10.102], [0.212, 4.2, 11.168], [9.876, 7.841, 5.563], [8.093, 5.905, 5.401], [1.904, 7.988, 11.343], [2.8, 4.302, 5.329], [1.184, 4.244, 7.403], [6.899, 4.368, 13.928], [7.43, 2.391, 10.718], [1.395, 6.365, 9.224], [2.236, 2.021, 9.203], [0.7, 5.471, 14.418], [4.737, 4.037, 8.98], [5.727, 5.176, 9.647], [3.598, 0.368, 7.614], [8.024, 10.09, 8.358], [0.842, 7.012, 10.637], [7.271, 5.604, 12.906], [4.524, 2.376, 5.925], [1.084, 0.961, 5.693], [5.212, 10.276, 5.609], [9.383, 9.387, 5.805], [8.462, 7.971, 10.475], [9.484, 3.537, 11.95], [3.869, 1.871, 11.351], [1.238, 4.073, 5.791], [2.177, 0.593, 8.403], [4.113, 4.438, 7.582], [7.304, 2.958, 13.212], [6.049, 7.687, 5.594], [4.265, 8.679, 10.894], [2.629, 0.649, 5.212], [8.053, 9.375, 9.797], [8.337, 2.376, 12.059], [6.734, 9.429, 7.595], [9.28, 9.691, 7.41], [1.032, 0.646, 7.281], [7.845, 4.005, 8.713], [1.492, 3.228, 11.44], [10.052, 7.893, 10.307], [10.432, 10.447, 5.112], [4.257, 4.004, 6.024], [5.252, 0.333, 13.312], [8.345, 7.476, 14.582], [2.824, 9.341, 11.016], [2.788, 10.337, 12.398], [0.467, 5.274, 8.423], [3.949, 1.08, 12.788], [8.021, 7.977, 12.009], [3.394, 2.092, 13.942], [6.55, 6.152, 5.908], [5.371, 9.803, 24.076], [7.836, 8.384, 22.734], [2.821, 9.926, 24.19], [4.847, 3.038, 19.717], [3.224, 10.146, 15.957], [0.193, 1.192, 22.211], [1.534, 2.866, 18.412], [10.344, 9.954, 24.233], [9.672, 1.38, 23.88], [6.316, 9.689, 15.621], [0.137, 8.231, 22.198], [0.094, 9.711, 15.895], [9.44, 4.717, 23.747], [3.429, 8.469, 18.409], [9.84, 2.381, 14.964], [2.252, 7.576, 14.436], [8.529, 2.703, 20.629], [0.024, 4.854, 22.057], [2.932, 6.584, 24.117], [7.861, 4.532, 22.563], [6.173, 3.203, 18.238], [0.436, 3.043, 24.026], [8.305, 6.409, 24.208], [6.592, 9.988, 22.507], [7.325, 1.443, 18.298], [2.448, 2.595, 16.491], [7.672, 6.482, 20.869], [4.115, 3.436, 15.671], [5.4, 1.328, 22.271], [3.724, 8.267, 20.364], [4.076, 8.266, 23.628], [1.766, 3.039, 22.501], [3.544, 6.522, 17.457], [2.588, 8.293, 22.214], [1.477, 9.99, 22.583], [0.368, 3.984, 17.044], [4.128, 1.08, 23.88], [8.778, 1.037, 19.594], [1.522, 7.181, 17.223], [9.498, 8.059, 23.785], [0.245, 6.469, 24.089], [5.217, 8.242, 21.89], [2.666, 4.831, 22.273], [2.346, 3.02, 20.489], [5.653, 1.77, 24.888], [3.632, 4.894, 20.293], [2.246, 9.98, 20.573], [8.523, 2.989, 24.589], [6.802, 6.358, 22.69], [8.834, 4.664, 20.373], [7.911, 0.899, 23.159], [5.117, 5.137, 21.976], [4.195, 4.967, 23.782], [8.332, 8.267, 19.958], [7.59, 4.555, 18.676], [4.791, 10.121, 20.091], [2.366, 6.576, 20.535], [3.352, 3.044, 23.951], [9.66, 6.74, 19.358], [2.513, 4.855, 18.48], [5.089, 4.655, 17.172], [5.424, 6.796, 24.064], [2.606, 1.175, 22.359], [1.559, 6.494, 22.519], [9.89, 4.284, 15.412], [7.59, 10.135, 20.681], [5.884, 4.322, 24.568], [2.912, 1.215, 18.621], [3.66, 1.205, 20.438], [4.591, 6.406, 19.333], [0.393, 5.764, 18.163], [6.713, 2.837, 23.649], [4.869, 7.464, 16.336], [0.089, 7.661, 15.317], [5.217, 10.186, 17.63], [9.705, 9.62, 19.37], [7.136, 8.314, 18.452], [4.442, 8.941, 14.633], [5.832, 7.606, 13.411], [1.396, 1.003, 14.937], [5.513, 2.189, 16.496], [4.59, 6.452, 11.66], [0.075, 1.499, 18.576], [8.748, 0.952, 12.605], [0.065, 4.217, 19.474], [9.58, 6.139, 16.617], [7.583, 0.84, 14.726], [5.352, 4.306, 14.247], [3.055, 5.308, 15.631], [7.065, 6.499, 16.929], [1.269, 9.724, 18.168], [3.016, 5.5, 12.957]]}, "structure_after_r2SCAN": {"cell_angstrom": [10.5, 10.5, 30.0], "elements": "Si Si O O Si O Si O Si Si O O O O O O Si O O Si O O Si O O O O O Si O O O O Si O O Si Si O O Si O Si Si O O Si Si O O O O O O Si O O O O O O O Si O O Si O Si Si O O Si O O O O O O Hf O Hf O O O Hf O O O O O O O Hf O O Hf O O O Hf O Hf Hf Hf Hf O Hf O Hf Hf O Hf O O O O O Hf O O Hf Hf O O Hf Hf O O O O O O O O O Hf Hf O O O Hf O Hf Hf O Gd Ac O O Gd O Ac O Ac O O O O Ac O O Ac Ac O", "tags": "01010000111000011101111001001111111001100001110001010110001110011110111022211112211121111122122211112122122121122121211221212111121112221121111211111111111111111111", "positions_angstrom": [[4.026, 0.804, 6.081], [1.864, 5.926, 14.259], [7.85, 9.579, 5.235], [7.38, 4.564, 15.252], [6.425, 9.243, 5.993], [7.815, 1.216, 8.449], [9.622, 6.257, 5.91], [5.628, 2.714, 8.728], [7.007, 7.188, 13.256], [2.692, 2.729, 10.57], [0.346, 5.733, 11.584], [0.784, 2.546, 5.39], [5.471, 4.987, 5.441], [0.204, 5.222, 5.21], [9.85, 6.064, 7.529], [7.957, 6.57, 9.726], [7.207, 2.53, 9.16], [2.096, 9.993, 9.617], [6.724, 6.075, 7.502], [7.173, 5.463, 8.897], [10.35, 4.287, 9.554], [3.538, 4.06, 10.085], [0.105, 4.181, 11.163], [9.876, 7.841, 5.563], [8.093, 5.905, 5.401], [1.888, 7.952, 11.32], [2.8, 4.302, 5.329], [1.184, 4.244, 7.403], [6.508, 4.29, 13.917], [7.383, 2.375, 10.728], [1.295, 6.419, 9.244], [2.231, 2.018, 9.19], [0.267, 5.414, 14.359], [4.734, 4.033, 8.993], [5.717, 5.183, 9.651], [3.598, 0.368, 7.614], [8.024, 10.09, 8.358], [0.743, 7.026, 10.688], [6.83, 5.557, 12.874], [4.524, 2.376, 5.925], [1.084, 0.961, 5.693], [5.212, 10.276, 5.609], [9.383, 9.387, 5.805], [8.352, 7.955, 10.503], [9.37, 3.543, 11.954], [3.786, 1.897, 11.396], [1.238, 4.073, 5.791], [2.177, 0.593, 8.403], [4.113, 4.438, 7.582], [7.109, 2.941, 13.208], [6.049, 7.687, 5.594], [4.218, 8.655, 10.784], [2.629, 0.649, 5.212], [8.031, 9.361, 9.782], [8.216, 2.377, 12.13], [6.734, 9.429, 7.595], [9.28, 9.691, 7.41], [1.032, 0.646, 7.281], [7.832, 3.987, 8.694], [1.396, 3.211, 11.398], [9.956, 7.958, 10.558], [10.432, 10.447, 5.112], [4.257, 4.004, 6.024], [5.078, 0.345, 13.371], [7.962, 7.534, 14.477], [2.796, 9.32, 10.969], [2.694, 10.303, 12.336], [0.467, 5.274, 8.423], [3.785, 1.075, 12.828], [7.606, 7.896, 11.905], [3.089, 2.049, 13.934], [6.55, 6.152, 5.908], [4.524, 9.845, 24.023], [6.99, 8.425, 22.68], [1.975, 9.968, 24.136], [4.099, 3.16, 19.748], [2.621, 10.14, 15.864], [-0.653, 1.209, 22.16], [0.89, 2.924, 18.354], [9.498, 9.996, 24.179], [8.826, 1.422, 23.826], [5.882, 9.669, 15.755], [-0.73, 8.269, 22.132], [-0.652, 9.829, 15.671], [8.593, 4.759, 23.693], [2.776, 8.537, 18.407], [9.4, 2.43, 14.993], [1.773, 7.552, 14.339], [7.906, 2.798, 20.673], [-0.789, 4.918, 22.034], [2.086, 6.626, 24.064], [7.014, 4.574, 22.509], [5.474, 3.271, 18.311], [-0.41, 3.085, 23.972], [7.459, 6.451, 24.154], [5.746, 10.03, 22.453], [6.653, 1.528, 18.429], [1.86, 2.676, 16.404], [7.034, 6.546, 20.92], [3.597, 3.455, 15.669], [4.554, 1.369, 22.217], [2.954, 8.252, 20.33], [3.229, 8.308, 23.574], [0.919, 3.081, 22.447], [2.964, 6.553, 17.444], [1.742, 8.335, 22.16], [0.631, 10.031, 22.53], [-0.213, 4.082, 17.077], [3.281, 1.122, 23.827], [8.134, 1.113, 19.661], [0.963, 7.213, 17.187], [8.651, 8.1, 23.731], [-0.601, 6.511, 24.035], [4.403, 8.192, 21.884], [1.82, 4.873, 22.219], [1.593, 3.034, 20.47], [4.807, 1.812, 24.834], [2.865, 4.897, 20.286], [1.459, 10.045, 20.53], [7.677, 3.031, 24.535], [5.955, 6.4, 22.636], [8.159, 4.748, 20.331], [7.065, 0.941, 23.105], [4.294, 5.154, 21.957], [3.349, 5.009, 23.728], [7.694, 8.346, 20.025], [6.926, 4.609, 18.685], [4.059, 10.128, 20.244], [1.517, 6.613, 20.481], [2.505, 3.086, 23.897], [8.915, 6.801, 19.254], [1.874, 4.877, 18.459], [4.505, 4.734, 17.197], [4.578, 6.838, 24.01], [1.759, 1.217, 22.305], [0.713, 6.535, 22.465], [9.421, 4.324, 15.394], [6.922, 10.209, 20.718], [5.037, 4.364, 24.514], [2.238, 1.258, 18.595], [2.862, 1.197, 20.44], [3.822, 6.451, 19.408], [-0.211, 5.854, 18.182], [5.866, 2.878, 23.595], [4.313, 7.505, 16.398], [-0.338, 7.703, 15.246], [4.698, 10.211, 17.723], [9.026, 9.699, 19.346], [6.443, 8.357, 18.572], [4.036, 8.97, 14.668], [5.45, 7.593, 13.413], [0.971, 1.04, 14.753], [4.787, 2.225, 16.688], [4.297, 6.385, 11.661], [-0.596, 1.601, 18.591], [8.703, 0.958, 12.616], [-0.593, 4.32, 19.466], [9.081, 6.203, 16.552], [7.499, 0.525, 14.75], [4.964, 4.144, 14.233], [2.576, 5.346, 15.625], [6.577, 6.561, 16.962], [0.609, 9.842, 18.102], [2.671, 5.441, 12.967]]}, "run_times": ["melt and quench of 2 cells with the learned potential PET-MAD, 64 runs (164 atoms): 2,941 to 5,178 s each on 4 vCPUs (AMD EPYC, Intel Xeon).", "r²SCAN relaxation in VASP, 128 runs (164 atoms): 1,108 to 4,688 s each on 16 vCPUs (AMD EPYC, Intel Xeon).", "HSE06 single point in VASP, 4 runs (164 atoms): 1,620 to 2,258 s each on 16 vCPUs (AMD EPYC, Intel Xeon)."]}